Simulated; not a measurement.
{"formula": "BaFe2S4", "space_group": "I4/m", "property": "infrared spectrum", "method": {"name": "r²SCAN, from the harmonic vibrations at Γ and the Born charges, with those charges from Berry phases, and with the electronic permittivity in PBEsol+U (U = 3.5 eV on Fe)", "program": "dft", "known_error": "In our tests of r²SCAN on 200 measured infrared and Raman lines of 41 crystals, half of the frequencies were within 1.6% and nine in ten within 7%, soft ones worst, but no intensity was compared with a measurement; none of those tests was on a magnet."}, "notes": ["By symmetry, the optical modes are 2Ag + 3Bg + 2Eg, seen in Raman spectra alone; 2Au + 3Eu, seen in infrared spectra alone; and Bu, seen in neither.", "Only a few kinds of bond are examined in naming a mode's motion, so it may also stretch others.", "The lines are at their harmonic, transverse frequencies, and a negative one is imaginary. Stability away from Γ wasn't calculated. Intensities are areas, averaged over directions and for a mole of the formula as it's written. A relative one has the largest as 100, and is null where symmetry forbids the line. Brackets give the direction of the field that is absorbed. Only the main shares of the kinetic energy are given.", "The remaining notes are on the crystal's structure and ground state.", "A real form can lie above another if it is made at high pressure or temperature. DFT can also misrank two forms, as r²SCAN puts rutile above anatase, and hcp Co above bcc.", "r²SCAN can choose the wrong magnetic order, or give one to a crystal that really has none."], "caution": "Some of these results are doubtful; see the notes after them.", "values": {"infrared_active_lines": 5, "strongest_line_cm-1": null, "as_calculated_for_the_unstable_structure": {"strongest_line_cm-1": 381, "its_intensity_km_per_mol": 587, "total_intensity_km_per_mol": 1475, "highest_polar_longitudinal_frequency_cm-1": 398, "lines": [{"frequency_cm-1": -27, "symmetry": "Au (∥ c)", "relative_intensity": 14, "raman_active": false, "kinetic_energy": "Ba 64%, S 20%, Fe 17%"}, {"frequency_cm-1": 76, "symmetry": "Eu (⊥ c)", "relative_intensity": 41, "raman_active": false, "kinetic_energy": "Ba 62%, Fe 20%, S 18%"}, {"frequency_cm-1": 124, "symmetry": "Ag", "relative_intensity": null, "raman_active": true, "kinetic_energy": "S 100%"}, {"frequency_cm-1": 130, "symmetry": "Eg", "relative_intensity": null, "raman_active": true, "kinetic_energy": "Fe 64%, S 36%"}, {"frequency_cm-1": 179, "symmetry": "Eu (⊥ c)", "relative_intensity": 5, "raman_active": false, "kinetic_energy": "S 90%"}, {"frequency_cm-1": 184, "symmetry": "Bg", "relative_intensity": null, "raman_active": true, "kinetic_energy": "S 100%"}, {"frequency_cm-1": 245, "symmetry": "Bg", "relative_intensity": null, "raman_active": true, "kinetic_energy": "Fe 55%, S 45%"}, {"frequency_cm-1": 274, "symmetry": "Bu", "relative_intensity": null, "raman_active": false, "kinetic_energy": "S 100%"}, {"frequency_cm-1": 310, "symmetry": "Eg", "relative_intensity": null, "raman_active": true, "kinetic_energy": "S 64%, Fe 36%", "motion": "stretches Fe–S"}, {"frequency_cm-1": 315, "symmetry": "Au (∥ c)", "relative_intensity": 91, "raman_active": false, "kinetic_energy": "Fe 54%, S 46%", "motion": "stretches Fe–S"}, {"frequency_cm-1": 366, "symmetry": "Ag", "relative_intensity": null, "raman_active": true, "kinetic_energy": "S 100%", "motion": "stretches Fe–S"}, {"frequency_cm-1": 381, "symmetry": "Eu (⊥ c)", "relative_intensity": 100, "raman_active": false, "kinetic_energy": "S 58%, Fe 42%", "motion": "stretches Fe–S"}, {"frequency_cm-1": 400, "symmetry": "Bg", "relative_intensity": null, "raman_active": true, "kinetic_energy": "S 55%, Fe 45%", "motion": "stretches Fe–S"}]}}, "structure": {"cell": {"a": 7.752, "c": 5.351}, "sites": [["Ba", "2a", 0, 0, 0], ["Fe", "4d", 0, 0.5, 0.25], ["S", "8h", 0.1945, 0.3801, 0]], "relaxed_in": "r²SCAN", "starting_structure": "a calculated one from the Materials Project"}, "ground_state": {"method": "r²SCAN", "program": "dft", "energy_above_hull_meV_per_atom": 9, "magnetic_order": "antiferromagnetic"}, "notes_on_the_results": {"notes": ["HSE06 gave no electronic permittivity. The response to a field didn't converge with the k-points of our usual mesh, and no finer one was run. So PBEsol stood in for HSE06, with a U of 3.5 eV on Fe. In our tests PBEsol+U's value was 8 to 34% above HSE06's in seven magnets, and 81% in one with a narrow gap, so it doesn't compare well with another crystal's in HSE06.", "The second strongest line, at 315 cm⁻¹, is 91% as strong as the strongest, so a small error could make them change places. No line or strength counts as a value, since the structure is unstable.", "The Born charges, as means over directions and each element's atoms, are 3.11 for Ba, 1.56 for Fe and −1.56 for S. A line's dipole needn't follow from the mean Born charges, since their principal values run from 1.22 to 2.25 for Fe and from −2.05 to −0.83 for S.", "An imaginary frequency means that in r²SCAN the crystal would distort along that vibration. Moving the atoms along the vibration at 27i cm⁻¹ would lower the space group to I4.", "The remaining notes are on the crystal's structure and ground state.", "The crystal lies 9 meV per atom above another structure of this formula, one from the Materials Project in space group I422.", "Without a U, the gap in r²SCAN of a compound with moments on an open d shell can be several times too narrow."]}, "run_times": {"this_property": ["r²SCAN finite-difference Γ-point phonons with their ground state (7 atoms, 96 k-points, spin-polarised): 2.2 min on 16 vCPUs (AMD EPYC).", "r²SCAN single point with Berry-phase polarisation, 3 runs (7 atoms, 6×6×6 k-mesh, spin-polarised): 57 to 87 s each on 4 vCPUs (AMD EPYC), summing to 3.4 min.", "r²SCAN single point with Berry-phase polarisation, 6 runs (7 atoms, 6×6×6 k-mesh, spin-polarised): 33 to 47 s each on 16 vCPUs (AMD EPYC), summing to 4.0 min.", "HSE06 single point (7 atoms, 32 k-points, spin-polarised): 22 s on 16 vCPUs (AMD EPYC).", "HSE06 DFPT permittivity and Born charges with their ground state (7 atoms, 32 k-points, spin-polarised): 13 min on 16 vCPUs (AMD EPYC).", "PBEsol+U single point, 2 runs (7 atoms, spin-polarised): 10 s (81 k-points) and 17 s (256 k-points) on 4 vCPUs (AMD EPYC).", "PBEsol+U single point with band energies, 4 runs (7 atoms, 256 k-points, spin-polarised): from 21 s (bands at 15 k-points) to 33 s (bands at 62 k-points) on 4 vCPUs (AMD EPYC), summing to 1.8 min.", "PBEsol+U DFPT permittivity and Born charges with their ground state (7 atoms, 32 k-points, spin-polarised): 75 s on 4 vCPUs (AMD EPYC).", "PBEsol+U DFPT permittivity and Born charges with their ground state (7 atoms, 96 k-points, 384-point k-mesh for the field's response in a reduced basis, 640-point k-mesh for the sum of the electric susceptibility, spin-polarised): 1.7 min on 16 vCPUs (AMD EPYC).", "Together these used 6.2 vCPU-hours."]}}